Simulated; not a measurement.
{"series": "Interstitial O at the perfect 60° dislocation (glide set) in diamond-cubic elements", "what_changes": "the host", "about": "These values are gathered from the members' own records, and the series may have further members that aren't given here. A pair of members is compared in the methods that have both. The methods disagree on it if two put it in opposite orders, each by more than any stated margin, and it's otherwise too close to tell if one is within that margin. Signs are counted likewise. A percentage is null where the mean size is within the margin. Agreement between methods doesn't show that they're right.", "quantities": [{"quantity": "the binding energy at the best place found, with the Fermi level at mid-gap unless a note says otherwise, in eV (positive for attraction)", "methods_and_checks": ["Plane-wave PAW DFT, on periodic arrays of dislocations 1 to 4 nm apart. r²SCAN relaxed the structures, and the other methods are single points. This kind of calculation missed its small check against measurements. In Si, r²SCAN binds neutral O 44% and neutral B 90% more strongly than measured, and neutral Au 53% more weakly, though measurements average over sites. A weaker check of sites, mostly against images of nitride alloys, passed with 9 of 10: in eight cases in GaN, AlN and diamond (four from one experiment) r²SCAN puts the solute on the observed side of the core, as its size alone would, and in GaN it picks the dislocation that gathers more Al, but not the one that gathers more Mg. Binding energies in other hosts, and the charge levels, are unchecked."], "members": [{"member": "diamond", "r²SCAN": 7.73, "HSE06": 7.67, "dielectric-dependent r²SCAN hybrid": 7.82}, {"member": "Si", "note": "In r²SCAN the clean cell would itself take up charge at that Fermi level, so the neutral line isn't the true reference there.", "r²SCAN": 1.44, "HSE06": 1.46, "dielectric-dependent r²SCAN hybrid": 1.47}], "agreement": {"margin": 0.03, "all methods": {"on_each_member's_sign": {"agree": 2, "disagree": 0}, "on_each_pair's_order": {"agree": 1, "disagree": 0}}, "HSE06 against r²SCAN": {"on_each_member's_sign": {"agree": 2, "disagree": 0}, "on_each_pair's_order": {"agree": 1, "disagree": 0}, "mean_difference": -0.02, "mean_absolute_difference_as_percent_of_the_mean_size": 0.9, "mean_absolute_difference_in_changes_between_members_as_percent_of_their_mean_size": 1.3}, "dielectric-dependent r²SCAN hybrid against r²SCAN": {"on_each_member's_sign": {"agree": 2, "disagree": 0}, "on_each_pair's_order": {"agree": 1, "disagree": 0}, "mean_difference": 0.06, "mean_absolute_difference_as_percent_of_the_mean_size": 1.3, "mean_absolute_difference_in_changes_between_members_as_percent_of_their_mean_size": 1.0}}}]}